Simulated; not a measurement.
{"step": "SiH3Cl* → SiH2Cl* + H*", "covered_by": "CH2CHCH2*, 4 in the cell, or 3.4 a nm²", "face": "CoSi(100)", "about": "Part of a network of reactions for the thermal atomic layer deposition of CoSi on itself. The slab was cut from the crystal at rev-vdW-DF2's lattice (a = 4.419 Å), and is 7.5 Å thick, with its lowest 50% of atoms held and Co and Si outermost. In rev-vdW-DF2 it had the lowest surface energy, by only 1 to 3%, of 29 endings of 6 low-index faces that aren't polar, each in its smallest cell, at chemical potentials midway between those of the film's equilibria with its two neighbouring solids. In rev-vdW-DF2's tests of this slab with Cl, CO and an adatom, a finer k-mesh than the energies' moved an energy of adsorption by up to 0.008 eV (0.5%), a wider cell (where the site was the same) by 0.005 eV (0.3%), and more held layers by 0.01 eV (0.7%), where the percentages are of those energies' mean size. The clean slab has no moment in rev-vdW-DF2, but r²SCAN+rVV10 has a magnetic state that is 20 meV an atom lower, which isn't used.", "method": "Plane-wave PAW DFT in our DFT code. rev-vdW-DF2 made the structures and vibrations, from starts that learned potentials proposed, and r²SCAN+rVV10, optB88-vdW and RPBE are single points on those structures. optB88-vdW is close kin to rev-vdW-DF2, so their agreement shows little. RPBE has no dispersion, so it binds large fragments too weakly, to the slab and to each other. A star marks what is adsorbed. Energies are electronic, with no zero-point energy unless they say so. PET-MAD ran with D3 dispersion. The slab is Co48Si48, with its lowest 48 atoms held, in a cell of 1.17 nm² by 25 Å, with a dipole correction. Its k-mesh is 2×2 shifted for structures and 3×3 for energies, which are extrapolated from a Gaussian smearing of 0.2 eV. Each energy had a search for lower electronic states. rev-vdW-DF2's also tested for a magnet, and the other methods have spin only where it found one. In a bond or a structure the slab's atoms are marked (s) and the layer's (l), and z is from the slab's highest atom under the layer alone. Atoms count as bonded within 1.22 times the sum of their covalent radii plus 0.1 Å, and hollows of different stacking aren't told apart. Wavenumbers are with the slab held still, so by the reduced mass the stretch of a bond to one of its atoms is too low, by up to about half where that atom is much the lighter. The layer is held still too, so the stretch of a heavy atom's bond to one of its light atoms can be several times too low. The layer's copies are spectators, and whatever the equation names is added to them. Every structure has that same count, which stay whole on the slab but are arranged anew, and its energy is taken against the layer alone, as its own search arranged it, which needn't be the lowest way. What is added can squeeze the spectators into the rest of a small cell, which can cost more than on a wide face at this coverage. Only a metal atom that is added, bare or in a complex, may bond to spectators, and not if one of its ligands is their like. Any other bond to one counts as another species, and so as another step. Whether such a layer would form, or last at a process's temperature, isn't tested here. Each reactant and product is at its lowest found, in a cell of its own with the whole layer. But SiH3Cl* was sought by landing the free molecule, so a lower form may lie behind a barrier. A path may pass through such a form, and the values still count from the given one.", "the_layer_alone_in_rev-vdW-DF2": {"copies_by_their_bonds": {"C to 1 Co (×2); C to 1 Si": 4}}, "search": "The learned potential PET-MAD began 18 scans and 40 guesses with the bonds half made, tried tops in 80 further arrangements of the spectators, and refined the lowest. DFT tried 2 of its lowest paths, and a lower one may exist. Moves between sites, of the spectators too, are taken to be faster than the step.", "known_errors": ["Against 15 barriers of small molecules on Ru, Rh, Ir and NiAl, derived from measurements (three are those of functionals that match molecular beams, one of them RPBE), the mean absolute error was 0.41 eV (46% of the mean size) in rev-vdW-DF2, 0.50 (55%) in r²SCAN+rVV10, 0.35 (39%) in optB88-vdW and 0.16 (18%) in RPBE. On average rev-vdW-DF2 put the 7 from the gas 0.56 eV (77%) too low, the 5 splittings on the surface 0.29 eV (31%) too low and the 3 recombinations 0.28 eV (22%) too high. In rev-vdW-DF2, 29 differences between them of over 0.2 eV (0.87 on average) were 58% off, and 86% had the right sign. So rev-vdW-DF2 missed our pass mark (0.2 eV and 25%, with differences under 50% off and 85% right in sign). RPBE met it. Trends between faces are barely tested. No measured case had a halogen, a precursor or a large ligand, or was on Mo or a silicide.", "That check is of clean faces. Among spectators only two values were checked, water's binding among O on Ru and CO's barrier to burning among O on Rh (with 0.44 of a layer, against the measured 0.5), and the mean absolute error was 0.18 eV (20% of the mean size) in rev-vdW-DF2, 0.33 (37%) in r²SCAN+rVV10, 0.18 (21%) in optB88-vdW and 0.27 (30%) in RPBE. These are too few for a pass.", "A lower arrangement may exist. A fragment that is no step's reactant has seldom had such a start.", "Of 161 random states and tops on covered faces, a search twice as long from another seed found one lower by over 0.1 eV for 29 (18%), by 1.12 eV at most, and only a higher one for 25. It found one for 1 of the 2 that had none.", "In 14 random cases with no spin in the narrower cells, VASP's r²SCAN+rVV10 gave the saddles' heights over their two ends within 0.008 eV of this program's on average (1.0% of their mean size), and 0.04 eV at worst."], "outcome": "The top is a saddle that was converged on DFT's forces, with a negative curvature along its mode. DFT relaxations from its two sides gave the structures before and after it. Those could stop at 0.05 eV/Å, so either may be a shelf and no true minimum.", "top_above_the_reactants_eV": {"covered": {"rev-vdW-DF2": 0.16, "r²SCAN+rVV10": 0.17, "optB88-vdW": 0.2, "RPBE": 0.19, "range": "0.04 eV, 22% of their mean size (0.04 eV without RPBE)"}, "clean": {"rev-vdW-DF2": 0.35, "r²SCAN+rVV10": 0.38, "optB88-vdW": 0.37, "RPBE": 0.35}}, "top_above_the_free_molecule_eV": {"covered": {"rev-vdW-DF2": -0.78, "r²SCAN+rVV10": -1.0, "optB88-vdW": -0.68, "RPBE": 0.7, "range": "1.70 eV, 215% of their mean size (0.32 eV without RPBE)", "signs": "differ, but only by RPBE's"}, "clean": {"rev-vdW-DF2": -1.22, "r²SCAN+rVV10": -1.4, "optB88-vdW": -1.12, "RPBE": -0.39}}, "top_above_the_products_eV": {"covered": {"rev-vdW-DF2": 0.66, "r²SCAN+rVV10": 0.88, "optB88-vdW": 0.52, "RPBE": 0.58, "range": "0.36 eV, 55% of their mean size (0.36 eV without RPBE)"}, "clean": {"rev-vdW-DF2": 0.52, "r²SCAN+rVV10": 0.63, "optB88-vdW": 0.41, "RPBE": 0.43}}, "reaction_energy_eV": {"covered": {"rev-vdW-DF2": -0.5, "r²SCAN+rVV10": -0.71, "optB88-vdW": -0.32, "RPBE": -0.39, "range": "0.39 eV, 81% of their mean size (0.39 eV without RPBE)", "signs": "agree"}, "clean": {"rev-vdW-DF2": -0.18, "r²SCAN+rVV10": -0.25, "optB88-vdW": -0.03, "RPBE": -0.08}}, "rise_of_the_top_from_the_clean_face_eV": {"rev-vdW-DF2": 0.44, "r²SCAN+rVV10": 0.4, "optB88-vdW": 0.44, "RPBE": 1.09, "range": "0.69 eV, 116% of their mean size (0.04 eV without RPBE)", "signs": "agree"}, "entrance": "PET-MAD pressed the molecule through the layer onto the slab and lifted it off in several ways, and DFT relaxed only the highest point of the lowest one or two, with the height of its centre held and springs that keep its bonds from stretching far, which can raise it. A point whose layer then moved by over 0.8 Å is passed over, so the easiest way in may be lower. It lay 5.0 Å from the slab, and at -0.16 eV against the free molecule in rev-vdW-DF2. So no clear barrier over the gas was seen, but the potential may hide one further in. The layer moved by up to 0.3 Å in that relaxation, so a point further in may lie higher.", "rates": {"about": "By transition-state theory, at kT/h over the highest in free energy of the top and the two sides, with no tunnelling, diffusion or count of equivalent paths. Where two fragments meet, a constant is per site, and is to be multiplied by both coverages. The adsorbate's atoms vibrate harmonically on a rigid slab, with imaginary modes and those under 50 cm⁻¹ raised to that, which understates the entropy of what is loosely bound. They leave out the layer's own vibrations and the entropy of its arrangements.", "°C": [200, 300, 400], "forward": {"rev-vdW-DF2_zero_point_change_to_the_top_eV": -0.06, "rev-vdW-DF2_prefactor_over_the_top_at_300_°C_per_s": "6.1e+12", "log10_rate_constant_per_s": {"rev-vdW-DF2": [11.7, 11.9, 12.1], "r²SCAN+rVV10": [11.6, 11.9, 12.0], "optB88-vdW": [11.3, 11.6, 11.8], "RPBE": [11.4, 11.7, 11.9], "range": [0.4, 0.3, 0.3], "range_without_RPBE": [0.4, 0.3, 0.3]}}, "backward": {"rev-vdW-DF2_zero_point_change_to_the_top_eV": -0.01, "rev-vdW-DF2_prefactor_over_the_top_at_300_°C_per_s": "9.1e+12", "log10_rate_constant_per_s": {"rev-vdW-DF2": [6.0, 7.2, 8.1], "r²SCAN+rVV10": [3.7, 5.4, 6.5], "optB88-vdW": [7.5, 8.5, 9.2], "RPBE": [6.9, 8.0, 8.8], "range": [3.8, 3.1, 2.7], "range_without_RPBE": [3.8, 3.1, 2.7]}}, "from_the_gas": {"about": "Of an ideal gas that is trapped at every collision, and then either leaves or takes this step, on 15 sites a nm². It assumes a free way to where the path begins, which may be a ready hole in the layer, so the real chance may be orders of magnitude lower.", "collisions_per_site_and_s_at_10_Pa": [9900.0, 9000.0, 8300.0], "log10_chance_per_collision_if_the_way_in_is_free": {"rev-vdW-DF2": [0.0, 0.0, 0.0], "r²SCAN+rVV10": [0.0, 0.0, 0.0], "optB88-vdW": [0.0, 0.0, 0.0], "RPBE": [-11.4, -10.0, -9.0], "range": [11.4, 10.0, 9.0], "range_without_RPBE": [0.0, 0.0, 0.0]}}}, "in_rev-vdW-DF2": {"apart": {"SiH3Cl*": "Si to 1 Co and 1 Si; H to 1 Co; Cl to 1 Co", "H*": "H to 2 Co", "SiH2Cl*": "Si to 2 Co and 1 Si; H to 1 Co; Cl to 1 Co"}, "along_the_path": {"before": {"eV_against_the_top_on_the_structures_mesh": -0.16, "parting_Si1–H3_Å": 1.86, "bonded": "Si to 1 Co and 1 Si; H to 1 Co; Cl to 1 Co"}, "top": {"eV_against_the_top_on_the_structures_mesh": 0.0, "parting_Si1–H3_Å": 2.59, "bonded": "Si to 1 Co and 1 Si; H to 1 Co; Cl to 1 Co"}, "after": {"eV_against_the_top_on_the_structures_mesh": -0.09, "parting_Si1–H3_Å": 2.96, "bonded": "Si to 1 Co and 1 Si; H to 2 Co; Cl to 1 Co"}}, "at_the_top": {"bonds_to_the_slab_Å": {"Si1–Co(s)": [2.24], "Si1–Si(s)": [2.69], "H3–Co(s)": [1.54], "Cl5–Co(s)": [2.5]}, "own_bonds_Å": {"Si1–H2": 1.52, "Si1–H4": 1.5, "Si1–Cl5": 2.25}, "bader_charge_e": -0.33, "bader_charges_e": {"Si1": 1.81, "H2": -0.64, "H3": -0.19, "H4": -0.62, "Cl5": -0.68}, "work_function_eV": {"the_layer_alone": 4.07, "with_it": 4.34}, "wavenumbers_cm-1": "435i 99 133 166 195 268 330 436 461 641 783 930 1742 1996 2087", "to_the_nearest_spectators_Å": ["Cl5–H(l) 2.55", "Cl5–H(l) 2.56", "Si1–C(l) 3.10"], "structure_Å": "Si1 0.00 0.00 1.77; H2 -1.20 0.88 2.11; H3 2.30 0.49 0.69; H4 0.71 -0.06 3.09; Cl5 -1.20 -1.89 1.99; Si(s) -1.08 1.32 -0.31; Co(s) 1.04 0.34 -0.18; Co(s) -1.98 -2.70 -0.25; H(l) -0.81 -4.38 2.39; H(l) -3.71 -2.11 2.46; C(l) 2.18 -2.21 1.84"}}, "notes": ["In RPBE the reactant lies above the free molecule at this structure, so barriers and rates from that state mean little there."], "doubts": ["Some of these results are doubtful; see the notes after them."], "notes_on_the_results": {"doubts": ["On PET-MAD 7 of 56 starts of SiH3Cl* broke up, so it may split where it reaches the slab, as most of those starts put it in a ready hole in the layer. Its state is only the lowest that stayed whole.", "On PET-MAD 18 of 40 starts of SiH3Cl* on the clean face broke up, so it may split as it lands. Its state is only the lowest that stayed whole."]}, "run_times": ["a search for a fragment's layers with the learned potential PET-MAD (176 atoms): 5,891 s on 16 vCPUs (AMD EPYC).", "anneals by molecular dynamics, and relaxations with a learned potential, and not DFT (128 atoms): 136 s on one shared H100.", "relaxations with a learned potential, and not DFT (128 atoms): 2 s on one shared H100.", "rev-vdW-DF2 relaxation of a slab in our DFT code, 5 runs (128 atoms): 109 to 301 s each on 16 vCPUs (AMD EPYC).", "rev-vdW-DF2 single point on a slab in our DFT code, with a search for lower electronic states, 4 runs (128 to 133 atoms): 40 to 1,384 s each on 16 vCPUs (AMD EPYC, Intel Xeon).", "a search for a fragment's poses with the learned potential PET-MAD (101 atoms): 485 s on 16 vCPUs (AMD EPYC).", "a search for a step's saddles with the learned potential PET-MAD, 2 runs (101 to 133 atoms): 1,193 to 1,684 s each on 16 vCPUs (AMD EPYC, Intel Xeon).", "a search for a fragment's poses among spectators with the learned potential PET-MAD (133 atoms): 837 s on 16 vCPUs (AMD EPYC).", "rev-vdW-DF2 search for a saddle and its ends in our DFT code, with the learned potential PET-MAD choosing the steps (133 atoms): 1,479 s on 16 vCPUs (Intel Xeon).", "r²SCAN+rVV10 single point on a slab in our DFT code, with a search for lower electronic states, 2 runs (128 to 133 atoms): 271 to 525 s each on 16 vCPUs (Intel Xeon).", "optB88-vdW single point on a slab in our DFT code, with a search for lower electronic states, 2 runs (128 to 133 atoms): 144 to 189 s each on 16 vCPUs (Intel Xeon).", "RPBE single point on a slab in our DFT code, with a search for lower electronic states, 2 runs (128 to 133 atoms): 50 to 55 s each on 16 vCPUs (AMD EPYC).", "rev-vdW-DF2 force constants of an adsorbate by finite differences in our DFT code (133 atoms): 653 s on 16 vCPUs (Intel Xeon)."]}